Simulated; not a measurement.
{"formula": "MgP4O11", "space_group": "P2_1/c", "property": "Bader charges", "method": {"name": "r²SCAN, with Bader's analysis of the density", "program": "our DFT code", "known_error": "In our tests on over 100 crystals, our DFT code's and VASP's mean charges of an element differed by 0.01 e in the median, and by about 0.3 e at most, in perchlorates, where our DFT code's match a calculation with all the electrons."}, "notes": ["Sites are numbered by element in the order of the structure's list, and are given only where an element's atoms differ by 0.05 e or more.", "A Bader charge is not an oxidation state: in a salt it's usually smaller, and in an alloy it also counts how the atoms share the space.", "Our own script averages the atoms' charges, and gives any maximum of the density on a bond between two like atoms of a non-metal or metalloid to those atoms.", "The remaining notes are on the crystal's structure and ground state.", "The gap in r²SCAN is typically 20 to 30% too narrow, by our tests."], "structure": {"cell": {"a": 5.367, "b": 22.275, "c": 7.466, "beta": 110.93}, "sites": [["Mg", "4e", 0.0012, 0.114, 0.1343], ["P", "4e", 0.306, 0.5712, 0.8062], ["P", "4e", 0.3296, 0.1788, 0.5565], ["P", "4e", 0.3962, 0.5358, 0.2013], ["P", "4e", 0.4018, 0.1947, 0.9704], ["O", "4e", 0.0749, 0.5741, 0.6291], ["O", "4e", 0.095, 0.1559, 0.4023], ["O", "4e", 0.1946, 0.1811, 0.0504], ["O", "4e", 0.2101, 0.5467, 0.3011], ["O", "4e", 0.2281, 0.5448, 0.9723], ["O", "4e", 0.2599, 0.1941, 0.737], ["O", "4e", 0.344, 0.6624, 0.4775], ["O", "4e", 0.3442, 0.066, 0.2529], ["O", "4e", 0.4211, 0.6357, 0.8775], ["O", "4e", 0.4425, 0.0367, 0.7013], ["O", "4e", 0.4714, 0.2343, 0.5058]], "relaxed_in": "r²SCAN", "starting_structure": "a measured one from the Crystallography Open Database"}, "values": {"mean_charges_e": {"Mg": 1.8, "P": 3.88, "O": -1.58}, "charges_of_unlike_sites_e": {"O1": -1.54, "O2": -1.54, "O3": -1.57, "O4": -1.55, "O5": -1.59, "O6": -1.6, "O7": -1.57, "O8": -1.58, "O9": -1.61, "O10": -1.59, "O11": -1.59}, "mean_basin_volumes_Å3": {"Mg": 4.6, "P": 2.9, "O": 16.7}}, "ground_state": {"method": "r²SCAN", "program": "our DFT code", "energy_above_hull_meV_per_atom": 0, "magnetic_order": "none"}, "notes_on_the_results": {"notes": ["The basins leave out 4% of the cell, where the density is under 0.001 electrons per bohr³."]}, "run_times": {"this_property": ["Our DFT code, r²SCAN single point with Bader charges (64 atoms, 48 k-points): 69 s on 16 vCPUs (AMD EPYC)."]}}